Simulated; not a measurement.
{"formula": "U2O2Cl5", "space_group": "Cmmm", "property": "refractive index and optical absorption", "method": {"name": "r²SCAN+U by independent particles, moved to HSE06's gap, without excitons, local fields, phonons or spin–orbit coupling", "program": "dft", "known_error": "We have no test on magnets, and in our tests on 54 other crystals with direct gaps over 1.2 eV, it missed the refractive index measured below the gap by 3% on average."}, "notes": ["Spin–orbit coupling, which is left out, splits a partly filled f shell, and may change the gap and this spectrum markedly.", "The onsets share the error of HSE06's gap. We have no test on such magnets, and in our tests on four magnetic dioxides of actinides HSE06 missed the measured gap by 0.3 eV on average.", "The remaining notes are on the crystal's structure and ground state.", "A real form can lie above another if it is made at high pressure or temperature. DFT can also misrank two forms, as r²SCAN puts rutile above anatase, and hcp Co above bcc.", "The ground state's moments on uranium are the spins alone, without the orbital moments that spin–orbit coupling brings. The real moments on uranium, and their order, may be quite different, or they may vanish.", "In our tests on UO₂, CeO₂ and CeF₃, the gap in r²SCAN+U was about 1 to 3 eV too narrow (against the measured gaps in Chen and Kaltsoyannis, J. Phys. Chem. C 126, 11426, 2022; Lukens et al., Chemical Science, 2023; and Itoh et al., Journal of Luminescence, 2009).", "r²SCAN+U can choose the wrong magnetic order, or give one to a crystal that really has none."], "caution": "Some of these results are doubtful; see the notes after them.", "structure": {"cell": {"a": 8.469, "b": 13.901, "c": 4.114}, "sites": [["U", "4i", 0, 0.1991, 0], ["O", "4j", 0, 0.1993, 0.5], ["Cl", "2a", 0, 0, 0], ["Cl", "8p", 0.1892, 0.3602, 0]], "relaxed_in": "r²SCAN+U (U = 1 eV on uranium)", "starting_structure": "a calculated one from the Materials Project"}, "values": {"refractive_index_at_long_wavelengths": 2.34, "electronic_permittivity": 5.74, "refractive_index_at_589_nm": 1.24, "refractive_index_at_589_nm_by_polarisation": {"along a": 0.0, "along b": 1.54, "along c": 1.92}, "birefringence_at_long_wavelengths": 1.204, "birefringence_at_589_nm": 1.921, "abbe_number": null, "onset_of_direct_absorption_at_1_per_μm_eV": 1.35, "onset_above_band_gap_eV": 0.01, "onset_of_direct_absorption_at_10_per_μm_eV": 1.35, "direct_absorption_at_589_nm_per_μm": 0, "efficiency_of_an_ideal_solar_cell_0.5_μm_thick_by_direct_absorption_percent": 17.5}, "ground_state": {"method": "r²SCAN+U", "program": "dft", "energy_above_hull_meV_per_atom": 28, "magnetic_order": "antiferromagnetic"}, "notes_on_the_results": {"notes": ["Every transition is moved up by 1.18 eV, which makes the least direct gap 1.35 eV, as in HSE06. That is also its band gap, to within 0.02 eV.", "The transition across r²SCAN+U's least direct gap is weak: its Kane energy 2|p|²/m is 0.08 eV, as a mean over polarisations (0.13 along a, 0.10 along b and 0.00 along c). No transition at that point up to 3.0 eV higher has a mean Kane energy of 1 eV. But absorption is strong just above that gap, so the transition across the least direct gap doesn't describe the edge.", "Some polarisation reaches 1 per μm at 1.35 eV, but from 1.77 to 2.40 eV none does, and only at 3.02 eV do they all. By axis, it is first reached at 1.35 eV along a, 1.35 eV along b and 2.93 eV along c. In between, the strongest absorption falls back to 0.00 per μm, at 1.84 eV.", "Up to 8 eV, the mean ε₂, smoothed, has peaks of 15 at 1.4 eV, 0.15 at 2.5 eV, 0.46 at 3.1 eV and 2.7 at 5.4 eV.", "Light of 589 nm lies above the direct gap, so the index there is the real part of a complex one, which we haven't tested and which can change fast with the wavelength. The mean index rises by 0.4334 from 656 to 486 nm, for an Abbe number of 0.6, which doesn't count, since the crystal absorbs at or near those wavelengths.", "The mean indices, the absorption, its onsets and the efficiency are from n and k averaged over the three principal polarisations, whose permittivities are the eigenvalues of the complex tensor. The electronic permittivity is the mean of those eigenvalues in the static limit, and so needn't be the mean index squared. At 589 nm the three polarisations have indices of 0.00, 1.81 and 1.92, and coefficients 4πk/λ of 26, under 0.01 and under 0.01 per μm. The calculated state has less symmetry than the space group, so the principal polarisations aren't those that the space group singles out, and this spectrum is that of one domain. The onsets that are given for single polarisations are for linear ones, which needn't be these. Where the polarisations differ much, a real film or powder can be far from their mean, depending on its grains' size and orientation. For the first polarisation, ε₁ is negative, with next to no ε₂, so no transition absorbs that light and it is reflected. The index, which is the real part of a complex one, is then nearly zero. The coefficient only says how fast the light dies away inside the crystal, and counts as zero in the mean. Strong transitions at lower photon energies push at least one polarisation's ε₁ near or below zero there. Local fields and those transitions' lifetimes would move and weaken that resonance, so the values at this wavelength are only rough.", "Sunlight (AM1.5G) offers 35.0 mA/cm² above the band gap of 1.34 eV, of which a film 500 nm thick on a mirror, with no reflection at its front, absorbs 18.5. With only the radiative loss of a perfect absorber with that gap, a film's efficiency would be 17.5%. That is as uncertain as the absorption near the edge.", "At photon energies where a polarisation has a negative ε₁ and an ε₂ under 0.05, it reflects light and hardly absorbs it, so its k counts as zero in the absorption, the onsets and the efficiency. That holds for a uniform film, and for these smeared lines, which have no far tails. Lines with tails could absorb much of that light, and so could a film of very fine grains, unless all three ε₁ are negative. Counting that k would raise the efficiency from 17.5 to 28.8%.", "The shift exceeds the gap that it corrects, so the strength of the absorption near the edge is uncertain. Where that absorption is strong, the index is uncertain too, even at long wavelengths. In a magnet one shift for all transitions is crude, and those within an ion's own shell, which colour many such crystals, are missing. Its magnetic order, with its orbitals, has less symmetry than the given structure, and so adds to any difference between polarisations. Domains, or warmth, would average that part out. With uranium, spin–orbit coupling could lower the edge by anything from almost nothing to about 1.2 eV, depending on which states form it. If p, d or f levels of uranium form a band edge, spin–orbit coupling mixes them, which can brighten a weak or forbidden transition, though not one that parity forbids, and can shrink the spread between polarisations. r²SCAN+U misplaces the f levels of uranium, so the transitions from or to them are unreliable.", "The order of its spins splits polarisations that the given structure makes alike, so the spread of the onsets is unsure, and the birefringence may owe something to that order.", "The remaining notes are on the crystal's structure and ground state.", "The crystal lies 28 meV per atom above another structure of this formula, one from our own calculations in space group C2/m.", "An order of the f orbitals shifts atoms by up to 0.04 Å, which is averaged out in the structure that is given."]}, "run_times": {"this_property": ["HSE06 single point with band energies, 2 runs (18 atoms, 16 k-points, bands at 5 k-points, spin-polarised): 10 to 39 min each on 16 vCPUs (AMD EPYC).", "PBEsol+U single point, 2 runs (18 atoms, 6 k-points, spin-polarised): 29 to 32 s each on 4 vCPUs (AMD EPYC).", "PBEsol+U search for the lowest filling of the orbitals (18 atoms, 6 k-points, spin-polarised, light settings): 6.4 min on 4 vCPUs (AMD EPYC).", "r²SCAN+U single point with independent-particle optics, 2 runs (18 atoms, 192 k-points, spin-polarised): 2.4 min (1 k-point for the optics, 72 empty bands) and 67 min (135 empty bands) on 16 vCPUs (AMD EPYC).", "Together these used 32 vCPU-hours."]}}